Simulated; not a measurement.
{"formula": "Y12Ru6Bi", "space_group": "Im-3", "property": "plasma frequency and Fermi velocity", "method": {"name": "r²SCAN", "program": "The DFT code and BoltzTraP2 26.3.1", "known_error": "In our tests on 28 metals, its plasma frequencies missed the measured ones by 13% in the median and were mostly too high, most of all in the magnets Fe and FeSn, at 1.7 and 2.6 times the measured."}, "notes": ["BoltzTraP2 interpolated the bands from 76 irreducible k-points. The sums over the Fermi surface are at 300 K, without spin–orbit coupling. The plasma frequency is Drude's, unscreened. All electrons are taken to have one mean free path λ, which isn't calculated. Correlations that make electrons heavier are left out.", "These are the figures of the magnetic order that is given, and can change much with that order."], "caution": "The crystal's structure or ground state is in some doubt; see the notes after the results.", "values": {"plasma_frequency_eV": 1.79, "rms_fermi_velocity_1e5_m_per_s": 2.01, "resistivity_times_mean_free_path_1e-16_ohm_m2": 35.3, "spin_polarisation_of_current_percent": 39}, "structure": {"cell": {"a": 9.899}, "sites": [["Y", "24g", 0, 0.1966, 0.2998], ["Ru", "12e", 0.1211, 0, 0.5], ["Bi", "2a", 0, 0, 0]], "relaxed_in": "r²SCAN", "starting_structure": "a calculated one from the Alexandria database"}, "ground_state": {"method": "r²SCAN", "program": "dft", "energy_above_hull_meV_per_atom": 69, "magnetic_order": "ferromagnetic", "kind_of_order_is_decided_in_this_method": false}, "notes_on_the_results": {"notes": ["The mean plasma frequency is 1.50 eV for the majority spin and 0.99 eV for the minority spin, which add in squares. In these sums the two spins have 0.30 and 0.49 states per eV and atom, with root-mean-square velocities of 2.72 and 1.40 × 10⁵ m/s. With one relaxation time, the current's spin polarisation is 39%, in favour of the majority spin.", "The remaining notes are on the crystal's structure and ground state.", "The magnetic order is undecided, since the lowest states are too close to rank with confidence. DFT often gives a metal weak moments that the real one lacks, so this one's may not be real."]}, "run_times": {"this_property": ["r²SCAN single point with band energies, 5 runs (19 atoms, 6×6×6 k-mesh, spin-polarised): from 29 s (bands at 18 k-points) to 3.1 min (bands at 320 k-points) on 16 vCPUs (Intel Xeon), summing to 7.5 min.", "BoltzTraP2, band interpolation and Boltzmann transport, 3 runs (19 atoms): from 4 s (19 bands, 35 irreducible k-points) to 6 s (19 bands, 76 irreducible k-points) on 4 vCPUs (Intel Xeon), summing to 15 s.", "Together these used 2.0 vCPU-hours."]}}